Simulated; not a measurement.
{"formula": "C4H6CuO5", "space_group": "Pmn2_1", "property": "refractive index and optical absorption", "method": {"name": "r²SCAN+rVV10 by independent particles, moved to HSE06's gap, without excitons, local fields, phonons or spin–orbit coupling", "program": "dft", "known_error": "We have no test on magnets, and in our tests on 54 other crystals with direct gaps over 1.2 eV, it missed the refractive index measured below the gap by 3% on average."}, "notes": ["The onsets share the error of HSE06's gap. In our tests on nine magnetic oxides of copper, HSE06's gap was always wider than the measured one, by 1.4 eV on average.", "Coordinates of k are in the reciprocal axes of the conventional cell.", "The remaining notes are on the crystal's structure and ground state.", "r²SCAN binds monovalent Cu in oxides too weakly against divalent Cu and the metal, by about 0.1 eV for each Cu atom in our test against measurement. So it makes Cu₂O unstable against CuO and Cu, though the real one is stable.", "Without a U, the gap in r²SCAN+rVV10 of a compound with moments on an open d shell can be several times too narrow.", "r²SCAN+rVV10 can choose the wrong magnetic order, or give one to a crystal that really has none."], "caution": "Some of these results are doubtful; see the notes after them.", "values": {"refractive_index_at_long_wavelengths": 1.63, "electronic_permittivity": 2.66, "refractive_index_at_589_nm": 1.65, "refractive_index_at_589_nm_by_polarisation": {"along a": 1.69, "along b": 1.63, "along c": 1.63}, "birefringence_at_long_wavelengths": 0.053, "birefringence_at_589_nm": 0.059, "abbe_number": 49, "onset_of_direct_absorption_at_1_per_μm_eV": 4.42, "onset_above_band_gap_eV": 0.35, "onset_of_direct_absorption_at_10_per_μm_eV": 5.91, "direct_absorption_at_589_nm_per_μm": 0, "efficiency_of_an_ideal_solar_cell_0.5_μm_thick_by_direct_absorption_percent": 0.0}, "structure": {"cell": {"a": 7.031, "b": 6.029, "c": 6.579}, "sites": [["Cu", "2a", 0, 0.0851, 0], ["H", "2a", 0, 0.4732, 0.5446], ["H", "2a", 0, 0.5861, 0.0872], ["H", "4b", 0.1103, 0.8575, 0.7054], ["H", "4b", 0.1264, 0.3275, 0.3547], ["C", "2a", 0, 0.427, 0.3843], ["C", "2a", 0, 0.631, 0.2492], ["C", "4b", 0.1769, 0.7748, 0.275], ["O", "2a", 0, 0.8006, 0.7784], ["O", "4b", 0.1958, 0.9478, 0.1667], ["O", "4b", 0.2005, 0.2842, 0.9028]], "relaxed_in": "r²SCAN+rVV10", "starting_structure": "a measured one from the Crystallography Open Database"}, "ground_state": {"method": "r²SCAN+rVV10", "program": "dft", "energy_above_hull_meV_per_atom": 114, "magnetic_order": "ferromagnetic", "kind_of_order_is_decided_in_this_method": false}, "notes_on_the_results": {"notes": ["Every transition is moved up by 2.75 eV, which makes the least direct gap 4.39 eV, as in HSE06. The band gap in HSE06 is 4.06 eV, and without a phonon or the flip of a spin nothing is absorbed between the two.", "The transition across r²SCAN+rVV10's least direct gap, at a point near k = (0.36, 0.47, 0.01), is forbidden or nearly so: its Kane energy 2|p|²/m is under 0.01 eV. No transition at that point up to 3.0 eV higher has a mean Kane energy of 1 eV.", "The polarisations' onsets lie close together: their spread, from where one reaches 1 per μm to where all do, is 0.02 eV.", "Up to 11 eV, the mean ε₂, smoothed, has peaks of 2.5 at 6.2 eV, 1.8 at 9.5 eV and 1.9 at 10.5 eV.", "The shift exceeds the gap that it corrects, so the strength of the absorption near the edge is uncertain. Where that absorption is strong, the index is uncertain too, even at long wavelengths. In a magnet one shift for all transitions is crude, and those within an ion's own shell, which colour many such crystals, are missing. Local fields would lower the index and the absorption most for light polarised perpendicular to its layers. In our tests on four layered semiconductors, that index less the one within the layers was 0.2 to 0.6 too high, so a large birefringence may be half the real one, and a small one many times too small or of the wrong sign.", "The remaining notes are on the crystal's structure and ground state.", "Its volume ends 5% smaller than in the measured structure from which it began. The calculation leaves out thermal and zero-point expansion.", "The magnetic order is undecided, since the lowest states are too close to rank with confidence."]}, "run_times": {"this_property": ["HSE06 single point with band energies (32 atoms, 36 k-points, bands at 9 k-points, spin-polarised): 98 s on 16 vCPUs (AMD EPYC).", "r²SCAN+rVV10 single point with independent-particle optics, 2 runs (32 atoms, 160 k-points, spin-polarised): 81 s (1 k-point for the optics, 41 empty bands) and 6.1 min (72 empty bands) on 16 vCPUs (AMD EPYC).", "Together these used 2.4 vCPU-hours."]}}